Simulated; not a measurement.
{"formula": "Mo3Te4Se2", "space_group": "P3m1", "property": "band gap under pressure", "method": {"name": "r²SCAN+rVV10, from cells of slightly less and more volume with the shape and atoms relaxed, at 0 K", "program": "our DFT code", "known_error": "In our tests of r²SCAN on nine mostly stiff crystals without moments, the gap's dE/d ln V was on average 1.0 eV from the measured one and its dE/dP 7 meV per GPa, though a soft crystal's error per GPa can be many times that."}, "notes": ["Its molecules, chains or layers are only weakly bound to one another, so the modulus, and any slope per GPa, is rough.", "The slopes leave out spin–orbit coupling, which can change them."], "caution": "Some of these results are doubtful; see the notes after them.", "values": {"gap_slope_with_pressure_meV_per_GPa": 47.1, "gap_slope_with_log_volume_eV": -1.46, "least_direct_gap_slope_with_log_volume_eV": -1.46, "hydrostatic_bulk_modulus_GPa": 31.0}, "structure": {"cell": {"a": 3.457, "c": 21.417}, "sites": [["Mo", "1a", 0, 0, 0], ["Mo", "1a", 0, 0, 0.3479], ["Mo", "1b", "1/3", "2/3", 0.6648], ["Te", "1a", 0, 0, 0.5795], ["Te", "1a", 0, 0, 0.7501], ["Te", "1b", "1/3", "2/3", 0.0853], ["Te", "1b", "1/3", "2/3", 0.9147], ["Se", "1b", "1/3", "2/3", 0.2728], ["Se", "1b", "1/3", "2/3", 0.4232]], "relaxed_in": "r²SCAN+rVV10", "starting_structure": "a calculated one from the Alexandria database"}, "ground_state": {"method": "r²SCAN+rVV10", "program": "our DFT code", "energy_above_hull_meV_per_atom": 38, "band_gap_eV": 0.38, "band_gap_with_spin_orbit_eV": 0.3, "magnetic_order": "none"}, "repeats": [{"of": "a calculation under pressure", "report": ["This is VASP's calculation of the response to pressure, in r²SCAN+rVV10, after the crystal was relaxed again.", "Under pressure: with 1% less and more volume (steps of 0.01 in ln V), and the shape and atoms relaxed, the pressure changes by +0.33 and −0.28 GPa, which is a bulk modulus of 30.8 GPa.", "The r²SCAN+rVV10 gap changes by +14 meV when squeezed and by −17 meV when stretched, so dE/d ln V is −1.55 eV and dE/dP is 50.4 meV per GPa.", "The gap stays direct, so the least direct gap has the same slope.", "To allow for noise, this repeat takes a kink 1.5 times as large as a first run would. It may leave a strained cell's shape less fully relaxed, and doesn't refine its search for the band edges."], "run_times": {"this_calculation": ["The learned potential PET-OMat, finite-difference Hessian to precondition DFT's relaxation, 4 runs (9 atoms): 8 to 11 s each on 4 vCPUs (AMD EPYC), summing to 38 s."]}}], "notes_on_the_results": {"notes": ["With 1% less and more volume (steps of 0.01 in ln V), and the shape and atoms relaxed, the pressure changes by +0.33 and −0.29 GPa, which is a bulk modulus of 31.0 GPa. Each 1% of volume changes a by 0.14% and c by 0.72%.", "The r²SCAN+rVV10 gap changes by +15 meV when squeezed and by −15 meV when stretched, so dE/d ln V is −1.46 eV and dE/dP is 47.1 meV per GPa.", "The gap stays direct, so the least direct gap has nearly the same slope.", "Its elastic constants didn't settle whether the structure is mechanically stable, and these results are for it with its symmetry kept.", "The remaining notes are on the crystal's structure and ground state.", "In r²SCAN+rVV10, a gap as narrow as this crystal's is often half the real one, or less."]}, "run_times": {"this_property": ["Our DFT code, r²SCAN+rVV10 relaxation in a fixed cell, 7 runs (9 atoms, 225 k-points): from 7 s (1 step) to 21 s (5 steps) on 16 vCPUs (AMD EPYC), summing to 89 s.", "Our DFT code, r²SCAN+rVV10 single point with band energies, 3 runs (9 atoms, 144 k-points, bands at 28 k-points): 22 to 23 s each on 4 vCPUs (AMD EPYC), summing to 67 s.", "Together these used 28 vCPU-minutes."]}}